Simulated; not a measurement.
{"formula": "Cs3Ce2NpTe6", "space_group": "C2/m", "property": "a calculation that gave no result", "of": {"calculation": "an absorption spectrum", "settings": {"gap": "HSE06", "wavelength": 589, "thickness": 500}}, "method": {"name": "an absorption spectrum, for the crystal as relaxed in r²SCAN+rVV10", "program": "dft"}, "notes": ["The remaining notes are on the crystal's structure and ground state.", "r²SCAN leaves the 4f electron of trivalent Ce at the Fermi level, which can make an insulator a metal. A partly filled 4f shell has several states in r²SCAN, and a calculation can end in one that is up to 0.1 eV per atom above the lowest.", "A partly filled 5f shell has several states in r²SCAN, and a calculation can end in one that is up to 0.1 eV per atom above the lowest, with another gap and another ranking of the magnetic orders.", "The ground state's moments on neptunium are the spins alone, without the orbital moments that spin–orbit coupling brings. The real moments on neptunium, and their order, may be quite different, or they may vanish.", "The ground state's band edges weren't searched for again with spin–orbit coupling, so its gap with that may be too wide. The ground state's two gaps alone don't show whether spin–orbit coupling has inverted the bands.", "With spin–orbit coupling a gap in r²SCAN+rVV10 is usually too narrow, unless the bands are inverted, so it needn't be nearer the real one than the gap without.", "r²SCAN+rVV10 can choose the wrong magnetic order, or give one to a crystal that really has none."], "caution": "The crystal's structure or ground state is in some doubt; see the notes after the results.", "structure": {"cell": {"a": 8.088, "b": 14.014, "c": 9.242, "beta": 106.96}, "sites": [["Cs", "2a", 0, 0, 0], ["Cs", "4g", 0, 0.3323, 0], ["Ce", "4h", 0, 0.1665, 0.5], ["Np", "2d", 0, 0.5, 0.5], ["Te", "4i", 0.2349, 0, 0.6963], ["Te", "8j", 0.2306, 0.3348, 0.6959]], "relaxed_in": "r²SCAN+rVV10", "starting_structure": "a calculated one from the Alexandria database"}, "ground_state": {"method": "r²SCAN+rVV10", "program": "dft", "energy_above_hull_meV_per_atom": 0, "magnetic_order": "antiferromagnetic", "kind_of_order_is_decided_in_this_method": false}, "notes_on_the_results": {"notes": ["The electrons settled in another state when the spectrum was calculated.", "The remaining notes are on the crystal's structure and ground state.", "Beside the open 4f shell of trivalent Ce, the gap in r²SCAN+rVV10 usually opens at the 4f levels, and one of this size was typically a third of HSE06's in our tests."]}, "run_times": {"this_calculation": ["r²SCAN+rVV10 single point with independent-particle optics, with its SCF unconverged, 2 runs (24 atoms, 50 k-points, 237 empty bands, spin-polarised): 24 to 49 min each on 16 vCPUs (Intel Xeon).", "r²SCAN+rVV10 single point with independent-particle optics (24 atoms, 50 k-points, 237 empty bands, k·p interpolation between the k-points, spin-polarised): 2.2 h on 32 vCPUs (Intel Xeon).", "Together these used 90 vCPU-hours."]}}